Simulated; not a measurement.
{"step": "Al(CH3)3Cl* + NiCl* → Al(CH3)2Cl* + Ni(CH3)Cl*", "face": "Ni(111)", "about": "Part of a network of reactions for the thermal atomic layer deposition of Ni on itself. The slab was cut from the crystal at rev-vdW-DF2's lattice (a = 3.497 Å), and is 6.1 Å thick, with its lowest 50% of atoms held. It's a magnet in rev-vdW-DF2, with up to 0.7 μB on an atom, and the learned potentials that proposed its structures take no spin. In rev-vdW-DF2's tests of this slab with Cl, CO and an adatom, a finer k-mesh than the energies' moved an energy of adsorption by up to 0.01 eV (0.8%), a wider cell (where the site was the same) by 0.007 eV (0.4%), and more held layers by 0.01 eV (0.6%), where the percentages are of those energies' mean size. r²SCAN+rVV10 makes the clean slab a stronger magnet than rev-vdW-DF2 does (0.81 μB an atom against 0.65), and can stand apart on it: counted from CH₄ and H₂, it puts a C atom 0.48 eV higher, against at most 0.13 on the pure metals without spin.", "method": "Plane-wave PAW DFT in our DFT code. rev-vdW-DF2 made the structures and vibrations, from starts that learned potentials proposed, and r²SCAN+rVV10, optB88-vdW and RPBE are single points on those structures. optB88-vdW is close kin to rev-vdW-DF2, so their agreement shows little, and RPBE has no dispersion, so it binds large fragments too weakly. A star marks what is adsorbed. Each fragment is alone in its cell on a clean face, where a film that grows is crowded and rough. Energies are electronic, with no zero-point energy unless they say so. The slab is Ni64, with its lowest 32 atoms held, in a cell of 0.85 nm² by 25 Å, with a dipole correction. Its k-mesh is 2×2 shifted for structures and 3×3 shifted for energies, which are extrapolated from a Gaussian smearing of 0.2 eV. Each energy had a search for lower electronic states. rev-vdW-DF2's also tested for a magnet, and the other methods have spin only where it found one. Wavenumbers are with the slab held still, so by the reduced mass the stretch of a bond to one of its atoms is too low, by up to about half where that atom is much the lighter. Reactants and products are each at their lowest found, and apart, from runs that aren't among those timed here. For a metal complex that any cycle doses, a whole silane, H2, O2, O3 and N2O, that is only among the forms in which it lands from the gas. Atoms count as bonded within 1.22 times the sum of their covalent radii plus 0.1 Å, and hollows of different stacking aren't told apart.", "search": "The learned potential PET-MAD began 36 scans and 80 guesses with the bonds half made, and refined the lowest, which it also tried at 24 other places. Another learned potential climbed from 32 copies of the lowest tops. A second search began from a low pose of Al(CH3)3Cl* that DFT had relaxed. DFT tried 6 of the lowest paths, and a lower one may exist. Moves between sites and conformers are taken to be faster than the step. One calculator jumped between all these structures, which is the likely cause of any warning on its trajectory's energy.", "known_errors": ["Against 15 barriers of small molecules on Ru, Rh, Ir and NiAl, derived from measurements (three are those of functionals that match molecular beams, one of them RPBE), the mean absolute error was 0.41 eV (46% of the mean size) in rev-vdW-DF2, 0.50 (55%) in r²SCAN+rVV10, 0.35 (39%) in optB88-vdW and 0.16 (18%) in RPBE. On average rev-vdW-DF2 put the 7 from the gas 0.56 eV (77%) too low, the 5 splittings on the surface 0.29 eV (31%) too low and the 3 recombinations 0.28 eV (22%) too high. In rev-vdW-DF2, 29 differences between them of over 0.2 eV (0.87 on average) were 58% off, and 86% had the right sign. So rev-vdW-DF2 missed our pass mark (0.2 eV and 25%, with differences under 50% off and 85% right in sign). RPBE met it. Trends between faces are barely tested. No measured case had a halogen, a precursor or a large ligand, or was on Mo or a silicide.", "In all 26 whole reactions that were checked against tabulated enthalpies (of metal halides, carbonyls and RuO₄), all four methods put the way from the gaseous precursor to the film too far uphill, by a mean 1.6 to 1.9 eV a molecule (47% to 57% of the mean size). Their spread doesn't show this error, and how it's shared among the steps is unknown.", "A random 162 steps were searched again on PET-MAD alone, about three times as hard and from another seed. In rev-vdW-DF2 its top was over 0.1 eV lower (about 14% of a typical barrier) in 24, and that much higher in 11. Only 10 of the lower ones were converged saddles that lead to the products, and those were at most 0.5 eV lower.", "As a test of the program alone, VASP made r²SCAN+rVV10 single points on the same structures for 1099 steps of smaller fragments without spin. Its barriers differed from our DFT code's by a mean 0.004 eV (0.6% of their mean size), and by at most 0.03."], "outcome": "On the lowest proposed path DFT couldn't converge this step's saddle, so the barrier is only an estimate, which may be too high or too low. The top is no stationary point: DFT relaxed it with its reacting coordinates held where PET-MAD's path was highest, and with springs on any other bond within the adsorbate that was about to part. ", "reaction_energy_eV": {"rev-vdW-DF2": -0.47, "r²SCAN+rVV10": -0.31, "optB88-vdW": -0.49, "RPBE": -0.56, "range": "0.25 eV, 55% of their mean size (0.18 eV without RPBE)", "signs": "agree"}, "in_rev-vdW-DF2": {"apart": {"Al(CH3)3Cl*": "Al to 3 Ni; C to 2 Ni (×2); H to 1 Ni (×2); Cl to 1 Ni", "NiCl*": "Ni to 3 Ni; Cl to 1 Ni", "Al(CH3)2Cl*": "Al to 3 Ni; C to 1 Ni; Cl to 3 Ni", "Ni(CH3)Cl*": "Ni to 3 Ni; C to 1 Ni; Cl to 1 Ni"}, "at_the_top": {"bonds_to_the_slab_Å": {"Al1–Ni(s)": [2.32, 2.33, 2.88], "C2–Ni(s)": [2.07, 2.09], "H5–Ni(s)": [1.73], "C6–Ni(s)": [2.07, 2.22], "H7–Ni(s)": [1.77], "Cl14–Ni(s)": [2.46], "Ni15–Ni(s)": [2.26, 2.46, 2.62], "Cl16–Ni(s)": [2.3]}, "own_bonds_Å": {"C2–H5": 1.16, "Al1–C6": 2.41, "C6–H7": 1.15, "Al1–C10": 2.02, "Al1–Cl14": 2.26, "Al1–Ni15": 2.56, "C10–Ni15": 2.32, "Ni15–Cl16": 2.28}, "bader_charge_e": -0.22, "bader_charges_e": {"Al1": 2.14, "C2": -0.36, "C6": -0.45, "C10": -0.7, "Cl14": -0.73, "Ni15": 0.24, "Cl16": -0.5}, "work_function_eV": {"clean": 5.33, "with_it": 4.39}, "d_band_centre_of_the_bonded_atoms_when_clean_eV": -1.46, "moment_of_the_cell_μB": {"clean": 41.45, "with_it": 40.98}, "largest_move_of_a_slab_atom_Å": 0.24, "structure_Å": "Al1 0.00 0.00 2.05; C2 -1.19 -2.43 1.81; H3 -1.87 -1.93 2.51; H4 -0.26 -2.70 2.34; H5 -1.72 -3.47 1.75; C6 1.01 2.18 1.84; H7 1.77 3.04 1.80; H8 1.53 1.59 2.63; H9 0.13 2.66 2.30; C10 -1.11 0.27 3.71; H11 -0.77 -0.56 4.35; H12 -2.23 0.21 3.79; H13 -0.85 1.22 4.19; Cl14 1.90 -1.08 2.62; Ni15 -2.53 0.31 1.88; Cl16 -3.52 2.34 2.21; Ni(s) 1.86 -1.13 0.16; Ni(s) 0.64 1.10 0.12; Ni(s) -0.72 -1.22 0.20; Ni(s) -1.87 -3.31 0.03; Ni(s) 1.87 3.14 0.03; Ni(s) -3.14 -1.14 0.00; Ni(s) -4.29 0.97 0.06; Ni(s) -1.78 1.02 -0.12; Ni(s) -3.08 3.15 0.10"}}, "doubts": ["Some of these results are doubtful; see the notes after them."], "notes_on_the_results": {"doubts": ["Al(CH3)3Cl* is 0.83 eV higher in rev-vdW-DF2 in the lowest pose found with no bond past the usual limit.", "Al(CH3)2Cl* has a pose 0.14 eV lower in rev-vdW-DF2 that counts as broken, though its Al–C distance is only 2.81 Å, so its energy depends on where a bond is taken to end."]}, "run_times": ["a search for a fragment's poses with the learned potential PET-MAD (78 atoms): 1,648 s on 16 vCPUs (Intel Xeon).", "a search for a step's saddles with the learned potential PET-MAD, 2 runs (80 atoms): 3,724 to 5,564 s each on 16 vCPUs (AMD EPYC).", "rev-vdW-DF2 search for a saddle and its ends in our DFT code, with the learned potential PET-MAD choosing the steps, 4 runs (80 atoms): 3,273 to 4,993 s each on 16 vCPUs (AMD EPYC, Intel Xeon).", "rev-vdW-DF2 relaxation of a slab in our DFT code (64 atoms): 78 s on 16 vCPUs (AMD EPYC).", "rev-vdW-DF2 single point on a slab in our DFT code, with a search for lower electronic states, 3 runs (64 to 80 atoms): 123 to 502 s each on 16 vCPUs (AMD EPYC, Intel Xeon).", "r²SCAN+rVV10 single point on a slab in our DFT code, with a search for lower electronic states, 2 runs (64 to 80 atoms): 567 to 859 s each on 16 vCPUs (AMD EPYC).", "optB88-vdW single point on a slab in our DFT code, with a search for lower electronic states, 2 runs (64 to 80 atoms): 463 to 534 s each on 16 vCPUs (Intel Xeon).", "RPBE single point on a slab in our DFT code, with a search for lower electronic states, 2 runs (64 to 80 atoms): 187 to 190 s each on 16 vCPUs (Intel Xeon).", "searches for saddles and their ends with a learned potential, and not DFT (80 atoms): 26 s on one shared H100.", "rev-vdW-DF2 relaxation of a held top in our DFT code, with the learned potential PET-MAD choosing the steps, 2 runs (80 atoms): 196 to 206 s each on 16 vCPUs (AMD EPYC).", "rev-vdW-DF2 force constants of an adsorbate by finite differences in our DFT code, 3 runs (80 atoms): 627 to 755 s each on 16 vCPUs (AMD EPYC)."]}